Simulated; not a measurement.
{"formula": "MnPSe4", "space_group": "C2/m", "property": "magnetic ground state among collinear orders", "method": {"name": "r²SCAN+rVV10", "program": "dft", "known_error": "On metals of V to Ni other than oxides and halides in our tests, it told rightly whether a magnet has a net moment or is an antiferromagnet in 82 of 96, made strong magnets' net moments 14% too large on average, and gave moments to 13 of 22 that have no magnetic order. Its competing phases and elements may have used one too. Put on one zero, their energies agreed within 0.13 meV per atom in nine of ten, but about one magnetic run in fifty ended in another state."}, "notes": ["The moments are spins alone, and a site's is that within a sphere whose radius is about 0.4 of its atom's shortest bond.", "A label such as Se1 counts that element's sites, in the structure's order.", "Moments that are too large can reverse the polarisation's sign, as they do in iron.", "In our tests, without rVV10, r²SCAN made most magnetic metals' net moments too large, a few by over half. A weak moment can be several times too large, and even a large one may not be real.", "Without a U, r²SCAN+rVV10 can turn an insulating sulfide or selenide with moments into a metal, as r²SCAN did GaV₄S₈ in our tests, though most such metals had no gap in HSE06 either."], "caution": "Some of these results are doubtful; see the notes after them.", "values": {"magnetic_order": "ferromagnetic", "kind_of_order_is_decided_in_this_method": false, "net_moment_μB_per_formula_unit": 2.34, "magnetisation_T": 0.21, "site_moments_μB": {"Mn": 2.89, "P": -0.04, "Se1": -0.1, "Se2": -0.12}, "spin_polarisation_at_fermi_level_percent": -20, "list_of_orders": [{"order": "parallel spins", "energy_meV_per_magnetic_atom": 0}, {"order": "spins opposed in none of the Mn–Mn pairs at 3.49 Å, none at 6.12 Å and all at 6.31 Å", "energy_meV_per_magnetic_atom": 4.2}, {"order": "spins opposed in half of the Mn–Mn pairs at 3.49 Å, none at 6.12 Å and 1/4 at 6.31 Å", "energy_meV_per_magnetic_atom": 18.4}, {"order": "spins opposed in half of the Mn–Mn pairs at 3.49 Å, none at 6.12 Å and 3/4 at 6.31 Å", "energy_meV_per_magnetic_atom": 21}, {"order": "spins opposed in all of the Mn–Mn pairs at 3.49 Å, none at 6.12 Å and half at 6.31 Å", "energy_meV_per_magnetic_atom": 50}]}, "structure": {"cell": {"a": 12.133, "b": 3.484, "c": 6.123, "beta": 99.46}, "sites": [["Mn", "2a", 0, 0, 0], ["P", "2d", 0, 0.5, 0.5], ["Se", "4i", 0.1182, 0, 0.363], ["Se", "4i", 0.3838, 0, 0.1306]], "relaxed_in": "r²SCAN+rVV10", "starting_structure": "a calculated one from the Alexandria database"}, "ground_state": {"method": "r²SCAN+rVV10", "program": "dft", "energy_above_hull_meV_per_atom": 74}, "notes_on_the_results": {"notes": ["By their coarse meshes of k-points, the list's energies can be several meV off.", "The polarisation is averaged over about 0.1 eV, and is negative since it favours the minority spin.", "The magnetic order is undecided, since the lowest states are too close to rank with confidence. One of them has opposed spins and no net moment, and the values are for another.", "This is the lowest state found from 14 collinear starts. The list's distances and energies, per Mn, are from rougher runs with fewer k-points, on the structure relaxed from parallel spins. With the two compared states relaxed and with the full k-points, the best other state lies 2.3 meV per Mn higher. The list leaves out further states, from +48 up."]}}